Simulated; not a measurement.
{"formula": "Li2SrGeS4", "space_group": "I-42m", "property": "point defect", "of": {"defect": "Sr vacancy"}, "method": {"name": "HSE06 supercell at one k-point, with the atoms held where r²SCAN left them after a search in PBEsol, and corrected for its size", "program": "VASP 6.6.1, with our DFT code for the band gap and the permittivities, and pydefect 0.10.1 for the correction", "known_error": "This sort of defect wasn't checked systematically, but donors' levels deeper than 0.1 eV were 0.3 eV from measured ones on average, and anion vacancies' 0.5 eV; it binds localised holes less deeply than our study in r²SCAN, by up to 2 eV in the widest gaps."}, "notes": ["Charges from +4 to −2 were calculated, in a supercell of 48 atoms whose images lie 10.2 Å apart. There, at one mean-value k-point, away from Γ, VASP relaxed 41 defect structures with PBEsol, and then, with r²SCAN, the best at each charge that the defect held. A relaxation stops, often at its first step in the second functional, once it is predicted to gain under 4 meV more in the first or 8 meV in the second, and that gain is counted. One that runs out of steps may have up to 50 meV left. The size correction (after Kumagai and Oba) uses a static permittivity of 8.7 to 9.9 by axis.", "Only the nearest neighbours are listed, so longer bonds may be left out.", "The remaining notes are on the crystal's structure and ground state.", "The gap in r²SCAN is typically 20 to 30% too narrow, by our tests."], "caution": "Some of these results are doubtful; see the notes after them.", "values": {"host_band_gap_eV": 3.25, "stable_charges": null, "transition_levels": [{"charges": "+2/-2", "above_valence_band_eV": null, "below_conduction_band_eV": null}]}, "structure": {"cell": {"a": 6.56, "c": 7.822}, "sites": [["Li", "4d", 0, 0.5, 0.25], ["Sr", "2a", 0, 0, 0], ["Ge", "2b", 0, 0, 0.5], ["S", "8i", 0.1959, 0.1959, 0.3379]], "relaxed_in": "r²SCAN", "starting_structure": "a measured one from the Crystallography Open Database"}, "ground_state": {"method": "r²SCAN", "program": "our DFT code", "energy_above_hull_meV_per_atom": 0, "magnetic_order": "none"}, "notes_on_the_results": {"notes": ["VASP then ran HSE06 on four of the defect's structures and on the perfect cell, with the atoms held. Those are the states that were stable in r²SCAN or might become so, and the hybrid hasn't tested any other charge. The valence-band top is the perfect cell's highest level, moved by r²SCAN's step from its k-point to the true top, and the gap of 3.2 eV is HSE06's by our DFT code.", "As the Fermi level rises through the gap, the defect's charge seems to go from +2 to −2. (+2/−2) isn't settled: at a charge of +1, no state was found that holds its electron, but with a calculated band mass of 0.45 free-electron masses that would be bound too tightly for a hydrogen-like model. Whatever that state's energy, the charges +2 and 0 cross 0.75 eV above the valence-band top and 2.49 eV below the conduction-band bottom. The charge of +2 may not be stable at all, since the state at a charge of −1 may lie lower. The charge of −2 may not be stable at all, since the state at a charge of +1 may lie lower.", "Counting from the valence-band top, the study from r²SCAN's energies, in the same gap, has (+2/−1) unsettled at 0.60 eV; (−1/−2) at 0.90 eV. That study's energy at a charge of −1 isn't plain r²SCAN's, whose self-interaction tends to spread a carrier. The trapped hole's energy is taken from its orbital, as calculated in the same structure without that carrier.", "At a charge of −2, its 8 nearest S (at first 3.09 to 3.21 Å away) move about 0.1 Å outwards. At a charge of +2, one S atom nearby moves 2.5 Å, and then has 2 S at 2.05 to 2.11 Å.", "With self-interaction taken out, the study in r²SCAN traps a hole 0.90 eV from the valence-band top, at a charge of −1. Methods can differ by half an eV or more on such a carrier, even on one structure.", "At a charge of +3 at least one starting structure didn't settle, or rearranged the whole cell, and is left out. At a charge of 0 or above, the vacancy's holes can bond the anions around it in many ways. So further starting structures brought those anions together, or moved one towards the empty site. The most promising new structures, if any, were also relaxed in r²SCAN, and count where it finds them clearly lower. A still lower one isn't ruled out.", "These further numbers aren't settled. A state at a charge of −1 isn't counted, since a carrier is bound less than in r²SCAN with its self-interaction taken out. If it is counted, then by HSE06's own states, at +2, 0, −1 and −2, the metastable (−1/−2) lies 0.49 eV above the valence-band top, and (+2/−2) lies 0.75 eV above the valence-band top. The energy of so spread a hole depends on the cell. At its one k-point, the perfect crystal's highest filled level lies 0.32 eV below the valence-band top, and the hole gains up to 0.13 eV by exchange with itself.", "HSE06 often makes so wide a gap too narrow, by a few tenths of an eV or, in the widest, by over 2 eV, so levels may lie further from one edge or both than is given, and one just inside the true gap may be missed."]}, "run_times": {"this_property": ["Our DFT code, r²SCAN single point (8 atoms, 75 k-points): 6 s on 4 vCPUs (Intel Xeon).", "Our DFT code, HSE06 single point with band energies (8 atoms, 75 k-points, bands at 3 k-points): 24 s on 16 vCPUs (AMD EPYC).", "Our DFT code, r²SCAN single point with band energies (8 atoms, 5×5×5 k-mesh, bands at 4 k-points): 5 s on 4 vCPUs (Intel Xeon).", "Our DFT code, r²SCAN DFPT Γ-point phonons, permittivity and Born charges with their ground state (8 atoms, 5×5×5 k-mesh, further k-points of its own for the field's response): 18 s on 16 vCPUs (AMD EPYC).", "pydefect, finite-size charge corrections, 49 runs: 1 to 5 s each on 4 vCPUs, summing to 1.7 min.", "Its runs, timed or not, include those on the perfect crystal, and the semilocal search for the defect's structures."]}}